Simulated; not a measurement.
{"formula": "LiClO4·H2O", "space_group": "C2/c", "property": "band gap under pressure", "method": {"name": "r²SCAN, from cells of slightly less and more volume with the shape and atoms relaxed, at 0 K", "program": "dft", "known_error": "In our tests of r²SCAN on nine mostly stiff crystals without moments, the gap's dE/d ln V was on average 1.0 eV from the measured one and its dE/dP 7 meV per GPa, though a soft crystal's error per GPa can be many times that."}, "notes": ["The remaining notes are on the crystal's structure and ground state.", "The gap in r²SCAN is typically 20 to 30% too narrow, by our tests."], "values": {"gap_slope_with_pressure_meV_per_GPa": 115, "gap_slope_with_log_volume_eV": -3.31, "least_direct_gap_slope_with_log_volume_eV": -3.09, "hydrostatic_bulk_modulus_GPa": 28.8}, "structure": {"cell": {"a": 14.254, "b": 5.308, "c": 10.291, "beta": 111.58}, "sites": [["Li", "4c", 0.25, 0.25, 0], ["Li", "4e", 0, 0.5709, 0.25], ["H", "8f", 0.0986, 0.4515, 0.0168], ["H", "8f", 0.1409, 0.3573, 0.439], ["Cl", "8f", 0.1297, 0.0497, 0.2086], ["O", "8f", 0.0669, 0.1689, 0.6566], ["O", "8f", 0.0697, 0.2767, 0.163], ["O", "8f", 0.1214, 0.4675, 0.9391], ["O", "8f", 0.1707, 0.0454, 0.3604], ["O", "8f", 0.2106, 0.0504, 0.1563]], "relaxed_in": "r²SCAN", "starting_structure": "a calculated one from the Materials Project"}, "ground_state": {"method": "r²SCAN", "program": "dft", "energy_above_hull_meV_per_atom": 34, "band_gap_eV": 6.7, "magnetic_order": "none"}, "notes_on_the_results": {"notes": ["With 2% less and more volume (steps of 0.02 in ln V), and the shape and atoms relaxed, the pressure changes by +0.61 and −0.54 GPa, which is a bulk modulus of 28.8 GPa. Each 1% of volume changes a by 0.40%, b by 0.23% and c by 0.35%, and the angles too.", "The r²SCAN gap changes by +67 meV when squeezed and by −66 meV when stretched, so dE/d ln V is −3.31 eV and dE/dP is 115.1 meV per GPa.", "The least direct gap changes by +62 meV when squeezed and by −62 meV when stretched, so its dE/d ln V is −3.09 eV and its dE/dP is 107.4 meV per GPa."]}, "run_times": {"this_property": ["r²SCAN relaxation in a fixed cell, 7 runs (36 atoms, 120 k-points): from 15 s (2 steps) to 37 s (6 steps) on 16 vCPUs (AMD EPYC), summing to 3.0 min.", "r²SCAN single point with band energies, 3 runs (36 atoms, 30 k-points, bands at 42 k-points): 9 to 10 s each on 16 vCPUs (AMD EPYC), summing to 28 s.", "Together these used 55 vCPU-minutes."]}}